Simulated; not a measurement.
{"formula": "Ba2AuTeSe5", "space_group": "Cmc2_1", "property": "orbital make-up of the electronic states", "method": {"name": "r²SCAN+rVV10, with Löwdin's projections of the states", "program": "our DFT code", "known_error": "In our tests on 61 crystals, our DFT code and VASP agreed within 0.05 eV on a centre and 1 point on a share nine times in ten, but another choice of orbitals often changes a share by 10 to 60% of itself, and typically moves a centre by 0.1 eV, or by 0.3 for an early metal's d and 0.7 for a metal's p."}, "notes": ["Our DFT code projects the states on free atoms' orbitals, made orthogonal by Löwdin's method, and our own script averages over energy, so counts and shares are approximate.", "A shell's centre is the mean energy of the middle 80% of its filled states, over all its element's atoms, and its marks are the means around their 10% and 90% points. Its count includes its share of the bonds, so a formally empty shell has one too.", "Energies are from the Fermi level, and states are counted down to −12 eV, or −17 for Ba 5p, Te 5s, Te 5p and Se 4p. A shell may have gaps between its marks, so its centre is a mean and needn't be a level. Weight in a distant band can pull a mark far out, and the centre too.", "Densities of states are of both spins, and are converged to about 5%, except beside narrow peaks and in dips. Those at the Fermi level are averaged over about 0.1 eV, so beside a steep edge they take in its tail.", "The rest of the states lies in shells that aren't named, such as most elements' outer s, or in no orbital, as between the atoms. Most metals' empty p shells aren't projected on, so their neighbours' counts and shares take in part of that weight.", "The empty d shell of Ba is projected on for the shares, and not for the counts.", "The d shell of Ba is wide enough to take in part of the neighbours' states, so its weight at the Fermi level can be too high.", "These states are calculated without spin–orbit coupling, which would split Au 5d, Ba 5p, Se 4p and Te 5p."], "values": {"filled_shells": {"Ba 5p": {"electrons_per_atom": 6.0, "centre_eV": -12.74, "lower_mark_eV": -13.6, "upper_mark_eV": -11.8}, "Au 5d": {"electrons_per_atom": 9.5, "centre_eV": -3.87, "lower_mark_eV": -5.2, "upper_mark_eV": -1.7}, "Te 5s": {"electrons_per_atom": 1.9, "centre_eV": -11.88, "lower_mark_eV": -14.7, "upper_mark_eV": -4.6}, "Te 5p": {"electrons_per_atom": 3.2, "centre_eV": null, "lower_mark_eV": null, "upper_mark_eV": -2.9}, "Se 4p": {"electrons_per_atom": 4.8, "centre_eV": -2.37, "lower_mark_eV": -5.0, "upper_mark_eV": -0.8}}, "states_at_the_fermi_level_per_eV_per_atom": 0.2, "mean_states_per_eV_per_atom_in_ranges_from_the_fermi_level": {"−1.5 to 0 eV": 0.64, "−0.3 to 0 eV": 0.2, "0 to 0.3 eV": 0.21, "0 to 1.5 eV": 0.19}, "shares_at_the_fermi_level_percent": {"Se 4p": 69, "Au 5d": 20, "Ba 5d": 4, "Te 5p": 1, "the rest": 6}, "states_at_the_fermi_level_per_eV_per_atom_of_its_element": {"Ba 5d": 0.034, "Au 5d": 0.37, "Te 5s": 0.002, "Te 5p": 0.009, "Se 4p": 0.25}}, "structure": {"cell": {"a": 4.204, "b": 18.989, "c": 12.958}, "sites": [["Ba", "4a", 0, 0.117, 0], ["Ba", "4a", 0, 0.1216, 0.3835], ["Au", "4a", 0, 0.4742, 0.2575], ["Te", "4a", 0, 0.2079, 0.688], ["Se", "4a", 0, 0.0377, 0.6553], ["Se", "4a", 0, 0.2889, 0.0413], ["Se", "4a", 0, 0.2936, 0.3381], ["Se", "4a", 0, 0.3457, 0.6922], ["Se", "4a", 0, 0.4968, 0.9438]], "relaxed_in": "r²SCAN+rVV10", "starting_structure": "a calculated one from the Alexandria database"}, "ground_state": {"method": "r²SCAN+rVV10", "program": "our DFT code", "energy_above_hull_meV_per_atom": 73, "magnetic_order": "none"}, "notes_on_the_results": {"notes": ["Part of Te 5p lies far down, among the s bands, which pull its lower mark down to −9.9 eV, and can pull its centre too, which comes out at −4.83 eV, so neither is given as a value.", "Within 1.5 eV of the Fermi level the density of states, per eV and atom and averaged over about 0.1 eV, is highest (1.31) at the lower end of that range. Within 1.5 eV of the Fermi level it is lowest (0.11) at +0.65 eV."]}, "run_times": {"this_property": ["Our DFT code, r²SCAN+rVV10 single point with density of states, 2 runs (18 atoms, 243 k-points, 1,280-point k-mesh for the density of states): 4.7 to 5.1 min each on 16 vCPUs (AMD EPYC).", "Of these, the runs added for the analysis of the shells (methods run: r²SCAN+rVV10) used 75 vCPU-minutes.", "Of these, the runs added for the analysis of the Fermi level (methods run: r²SCAN+rVV10) used 82 vCPU-minutes.", "A calculation may also rest on runs that weren't added for it."]}}